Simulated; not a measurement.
{"formula": "CaCo2In5", "space_group": "Immm", "property": "magnetic ground state among collinear orders", "method": {"name": "r²SCAN", "program": "dft", "known_error": "On metals of V to Ni other than oxides and halides in our tests, it told rightly whether a magnet has a net moment or is an antiferromagnet in 82 of 96, made strong magnets' net moments 14% too large on average, and gave moments to 13 of 22 that have no magnetic order. Its competing phases and elements may have used any of our builds. Put on one zero, their energies agreed within 0.13 meV per atom in nine of ten, but about one magnetic run in fifty ended in another state."}, "notes": ["The moments are spins alone, and a site's is that within a sphere whose radius is about 0.4 of its atom's shortest bond.", "r²SCAN puts the magnetic metals Cr, Fe and Co too low in energy beside many of their compounds, so one that has been made can seem unstable, most of all where that element is among its competing phases.", "Plain r²SCAN's moments in the antiferromagnetic metals that we tested were about right where the measured ones are large, but 1 to 2 μB too high where those are about 2 μB or less. Plain r²SCAN also gives moments, small or large, to many metals that have no magnetic order."], "caution": "Some of these results are doubtful; see the notes after them.", "structure": {"cell": {"a": 4.218, "b": 7.825, "c": 10.685}, "sites": [["Ca", "2a", 0, 0, 0], ["Co", "4j", 0.5, 0, 0.2597], ["In", "2d", 0.5, 0, 0.5], ["In", "8l", 0, 0.1998, 0.3462]], "relaxed_in": "r²SCAN", "starting_structure": "a guess, made by putting other elements into a known structure and scaling its cell"}, "values": {"magnetic_order": "antiferromagnetic", "kind_of_order_is_decided_in_this_method": true, "net_moment_μB_per_formula_unit": 0.0, "site_moments_μB": {"Co": [1.51, -1.51]}, "list_of_orders": [{"order": "an order that has the ground state's share of opposed spins among its nearest pairs (spins opposed in none of the Co–Co pairs at 4.22 Å, half at 4.45 Å and all at 5.13 Å)", "energy_meV_per_magnetic_atom": -36}, {"order": "spins opposed in none of the Co–Co pairs at 4.22 Å, all at 4.45 Å and none at 5.13 Å", "energy_meV_per_magnetic_atom": -16.3}, {"order": "spins opposed in none of the Co–Co pairs at 4.22 Å, none at 4.45 Å and all at 5.13 Å", "energy_meV_per_magnetic_atom": -1.2}, {"order": "parallel spins", "energy_meV_per_magnetic_atom": 0}, {"order": "spins opposed in all of the Co–Co pairs at 4.22 Å, half at 4.45 Å and none at 5.13 Å", "energy_meV_per_magnetic_atom": 32}]}, "ground_state": {"method": "r²SCAN", "program": "dft", "energy_above_hull_meV_per_atom": 161}, "notes_on_the_results": {"notes": ["By their coarse meshes of k-points, the list's energies can be several meV off.", "Spins are parallel out to 4.22 Å, and opposed in half of the Co–Co pairs at 4.45 Å and in all at 5.13 Å. The spins form (011) layers 3.0 to 3.3 Å apart, two up and two down.", "This is the lowest state found from 18 collinear starts and from another calculation's result. The list's distances and energies, per Co, are from rougher runs with fewer k-points, on one structure close to the final one. With the two compared states relaxed and with the full k-points, this state lies 32 meV per Co below parallel spins. The list leaves out further states.", "Parallel spins end 54 meV per Co lower from a later start than from an earlier one, which may come from another structure, other moments or another filling of the orbitals.", "In its magnetic order, a distortion strains the crystal by up to 0.4% and shifts atoms by up to 0.01 Å, which is averaged out in the structure that is given.", "The search for the ground state also went on from the structure and moments of another calculation of this crystal, which had ended lower than its usual starts, and whose times aren't counted here."]}}